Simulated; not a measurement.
{"material": "amorphous Zr₆₄Al₁₇Hf₁₄La₅ oxynitride with 38% N", "nominal_atomic_percent": {"Al": 6.57, "Hf": 5.41, "La": 1.93, "N": 23.32, "O": 38.05, "Zr": 24.73}, "how_its_cells_were_made": "The learned potential PET-MAD-S 1.6 cooled 6 melts of about 100 atoms (starting temperature 3700 to 4500 K) at 81 to 280 K/ps, with its pressure corrected to DFT's, to 45% of their starting temperature, and then to 300 K in a few ps. VASP, in r²SCAN+rVV10 without spin, then relaxed each glass's atoms and volume at 0 K. Springs kept the hot anions from pairing. So fast a quench leaves more disorder than a real glass has, and the composition may really crystallise or unmix.", "cell": "Number 4 of 6. One cell's values scatter about the glass's.", "atoms_in_the_cell": {"Al": 6, "Hf": 6, "La": 2, "N": 24, "O": 38, "Zr": 25}, "structure": {"method": "A learned potential's quench, last relaxed in r²SCAN+rVV10 by our DFT code.", "cubic_cell_side_angstrom": 10.978, "positions_angstrom": {"Al": [[10.39, 5.09, 3.77], [9.91, 1.71, 0.57], [0.9, 10.25, 0.52], [8.76, 9.91, 0.23], [8.12, 7.56, 8.82], [9.89, 9.76, 8.09]], "Hf": [[0.79, 4.54, 0.15], [9.91, 5.18, 8.41], [10.64, 7.58, 5.82], [10.81, 10.54, 3.26], [8.93, 2.03, 7.41], [7.07, 0.16, 2.15]], "La": [[2.74, 10.15, 5.79], [5.27, 7.69, 3.06]], "N": [[1.82, 2.93, 10.15], [7.1, 1.8, 8.34], [2.58, 0.28, 0.23], [1.0, 0.48, 4.61], [8.81, 6.29, 9.97], [5.12, 5.33, 9.23], [7.1, 2.03, 3.13], [10.76, 3.49, 4.73], [10.21, 0.57, 7.94], [2.84, 7.01, 2.22], [5.32, 10.49, 9.6], [7.1, 3.73, 10.46], [0.18, 5.81, 6.87], [4.62, 2.74, 10.3], [7.21, 9.2, 1.22], [8.79, 9.13, 9.51], [5.86, 5.53, 6.59], [10.54, 1.56, 2.42], [3.03, 5.47, 7.26], [10.01, 3.49, 10.89], [10.9, 6.32, 1.11], [0.68, 5.89, 9.51], [10.32, 9.25, 1.03], [8.24, 0.77, 0.47]], "O": [[8.28, 4.23, 7.36], [9.38, 4.32, 2.54], [4.16, 9.07, 0.68], [10.74, 8.56, 3.98], [8.8, 10.6, 3.52], [8.33, 1.8, 5.53], [7.61, 4.31, 4.49], [5.23, 6.89, 0.52], [0.04, 0.63, 10.62], [7.07, 7.63, 4.76], [3.32, 7.81, 9.1], [7.35, 10.52, 6.43], [4.81, 0.41, 6.34], [4.37, 3.84, 1.93], [4.54, 8.75, 6.92], [9.49, 6.3, 4.68], [6.4, 7.97, 8.71], [2.49, 3.84, 4.73], [2.99, 1.47, 2.69], [5.19, 2.8, 4.84], [1.68, 3.72, 1.91], [4.62, 5.46, 4.01], [8.77, 6.83, 7.32], [0.11, 8.41, 8.43], [5.29, 0.6, 1.37], [0.95, 5.96, 3.71], [3.06, 5.15, 10.91], [1.51, 9.86, 2.23], [1.56, 8.12, 6.2], [10.61, 3.26, 7.88], [6.34, 10.42, 4.03], [9.52, 9.19, 6.36], [6.81, 5.13, 1.79], [2.22, 10.9, 8.26], [1.62, 8.66, 10.81], [3.86, 9.41, 3.7], [2.13, 2.74, 7.48], [4.74, 3.2, 7.5]], "Zr": [[6.0, 8.73, 10.73], [1.04, 4.04, 6.34], [3.32, 3.86, 8.93], [6.08, 3.8, 3.22], [8.59, 4.84, 0.57], [7.72, 5.82, 5.75], [0.92, 1.47, 8.77], [3.11, 2.34, 0.69], [3.55, 10.6, 2.1], [5.4, 4.71, 0.22], [6.45, 3.96, 8.33], [2.82, 5.1, 2.98], [3.25, 10.05, 9.77], [10.51, 7.67, 10.47], [6.36, 1.17, 5.17], [1.64, 6.96, 8.0], [0.79, 7.65, 2.39], [8.02, 9.4, 4.92], [5.77, 10.15, 7.6], [1.25, 2.22, 3.63], [4.81, 6.78, 7.82], [9.06, 2.59, 3.69], [4.26, 4.32, 5.89], [6.45, 1.56, 10.26], [3.16, 7.14, 0.19]]}}, "density": {"method": "The volume that VASP's r²SCAN+rVV10 gave after the learned potential's quench.", "known_error": "It was 4% from the measured density (root mean square) in 45 oxide glasses and dense films.", "g_per_cm3": 5.94}, "thermal_conductivity": {"method": "Calculated by the harmonic theory of Allen and Feldman, in r²SCAN+rVV10 without spin, by our plane-wave PAW DFT code. That relaxed the cell's atoms again at its volume, to 0.003 eV/Å, and found its force constants by perturbation theory, at 500 eV and Γ. They were interpolated to 4×4×4 wavevectors, with the long-ranged forces of the Born charges. A mode's diffusivity sums its couplings to the others by the heat flux, and we gave that sum's delta function a Gaussian's standard deviation of 1.2 meV, which is four spacings of the lower half of the modes. The modes have Bose–Einstein statistics, and the structure is frozen at every temperature. Anharmonicity, the long free paths of sound waves, any electrons' heat and a film's interfaces are left out.", "known_error": "It usually reads low, and it failed its check on films. For about 55 bulk oxide glasses at room temperature, it gave a median 0.8 of the measured value, and 0.65 to 1.1 for eight in ten. About a quarter of those were measured as diffusivities, which we multiplied by our own heat capacities. For 19 oxide and nitride films the median was 0.8 too, but that range was 0.5 to 1.6, and it predicted the changes between one laboratory's films no better than assuming none. In–Zn and In–Ga–Zn oxides read 0.45 to 0.75, and no oxide of Hf or Zr could be checked. Other temperatures are nearly unchecked, and the cold values can be much lower still, as Si₃N₄'s was at 100 K.", "at_300_k_w_per_m_k": 0.862, "along_x_y_and_z_at_300_k_w_per_m_k": [0.896, 0.843, 0.846], "by_temperature_w_per_m_k": {"100 K": 0.409, "150 K": 0.578, "200 K": 0.705, "250 K": 0.796, "300 K": 0.862, "400 K": 0.944, "500 K": 0.99, "600 K": 1.02}}, "dielectric_response": {"method": "Perturbation theory in r²SCAN+rVV10 by our DFT code, on a shifted 2×2×2 mesh, with the ions' part from the harmonic modes at Γ. One soft mode can dominate that part in a cell.", "known_error": "These weren't themselves checked against measurements. In 356 oxide cells both constants were a median 2% above those of a method in VASP, whose static constant erred by about 25% against measured oxides. That one was 1.6 to 1.8 times too high for five of nine films with much La or Zr, and only 0.4 to 0.6 of the four highest measured constants, those of Nb₂O₅, SrTa₂O₆, LaLuO₃ and a bismuth borate.", "electronic_dielectric_constant": 5.45, "static_dielectric_constant": 24.3, "mean_born_charges_e": {"Al": 2.85, "Hf": 4.81, "La": 4.58, "N": -3.16, "O": -2.67, "Zr": 4.89}}, "notes_on_the_results": {"remarks": ["1 of the 6 melts showed Bragg peaks at first, and ended amorphous only when cooled again, faster."]}, "run_times": ["r²SCAN+rVV10 relaxation, perturbation theory with a field and Allen–Feldman sums in our DFT code (101 atoms): 653 s on 16 vCPUs (AMD EPYC)."]}